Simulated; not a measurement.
{"formula": "ScPd6Ga", "space_group": "Cmmm", "property": "orbital make-up of the electronic states", "method": {"name": "r²SCAN, with Löwdin's projections of the states", "program": "our DFT code", "known_error": "In our tests on 61 crystals, our DFT code and VASP agreed within 0.05 eV on a centre and 1 point on a share nine times in ten, but another choice of orbitals often changes a share by 10 to 60% of itself, and typically moves a centre by 0.1 eV, or by 0.3 for an early metal's d and 0.7 for a metal's p."}, "notes": ["Our DFT code projects the states on free atoms' orbitals, made orthogonal by Löwdin's method, and our own script averages over energy, so counts and shares are approximate.", "A shell's centre is the mean energy of the middle 80% of its filled states, over all its element's atoms, and its marks are the means around their 10% and 90% points. Its count includes its share of the bonds, so a formally empty shell has one too.", "Energies are from the Fermi level, and states are counted down to −12 eV, or −17 for Sc 3d, Ga 4s and Ga 4p. A shell may have gaps between its marks, so its centre is a mean and needn't be a level. Weight in a distant band can pull a mark far out, and the centre too.", "Densities of states are of both spins, and are converged to about 5%, except beside narrow peaks and in dips. Those at the Fermi level are averaged over about 0.1 eV, so beside a steep edge they take in its tail.", "The rest of the states lies in shells that aren't named, such as most elements' outer s, or in no orbital, as between the atoms. Most metals' empty p shells aren't projected on, so their neighbours' counts and shares take in part of that weight.", "The d shell of Sc is wide enough to take in part of the neighbours' states, so its weight in the filled states and at the Fermi level can be too high."], "values": {"filled_shells": {"Sc 3d": {"electrons_per_atom": 1.7, "centre_eV": -2.6, "lower_mark_eV": -4.6, "upper_mark_eV": -0.6}, "Pd 4d": {"electrons_per_atom": 9.3, "centre_eV": -2.72, "lower_mark_eV": -4.5, "upper_mark_eV": -0.9}, "Ga 4s": {"electrons_per_atom": 1.3, "centre_eV": -6.25, "lower_mark_eV": -8.2, "upper_mark_eV": -0.7}, "Ga 4p": {"electrons_per_atom": 2.0, "centre_eV": -3.86, "lower_mark_eV": -5.4, "upper_mark_eV": -1.2}}, "states_at_the_fermi_level_per_eV_per_atom": 0.46, "mean_states_per_eV_per_atom_in_ranges_from_the_fermi_level": {"−1.5 to 0 eV": 1.15, "−0.3 to 0 eV": 0.79, "0 to 0.3 eV": 0.33, "0 to 1.5 eV": 0.26}, "shares_at_the_fermi_level_percent": {"Pd 4d": 73, "Sc 3d": 5, "Ga 4p": 3, "Ga 4s": 3, "the rest": 16}, "states_at_the_fermi_level_per_eV_per_atom_of_its_element": {"Sc 3d": 0.2, "Pd 4d": 0.45, "Ga 4s": 0.11, "Ga 4p": 0.11}}, "structure": {"cell": {"a": 7.684, "b": 8.044, "c": 3.934}, "sites": [["Sc", "2a", 0, 0, 0], ["Pd", "4e", 0.25, 0.25, 0], ["Pd", "4h", 0.2709, 0, 0.5], ["Pd", "4j", 0, 0.2388, 0.5], ["Ga", "2b", 0.5, 0, 0]], "relaxed_in": "r²SCAN", "starting_structure": "a calculated one from the Alexandria database"}, "ground_state": {"method": "r²SCAN", "program": "our DFT code", "energy_above_hull_meV_per_atom": 21, "magnetic_order": "none"}, "notes_on_the_results": {"notes": ["Within 1.5 eV of the Fermi level the density of states, per eV and atom and averaged over about 0.1 eV, is highest (1.86) at −1.35 eV. Within 1.5 eV of the Fermi level it is lowest (0.16) at +0.70 eV."]}, "run_times": {"this_property": ["Our DFT code, r²SCAN single point with density of states (8 atoms, 441 k-points, 2,448-point k-mesh for the density of states): 25 s on 16 vCPUs (AMD EPYC)."]}}